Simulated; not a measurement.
{"film": "amorphous GeS₂", "guest": "Co", "method": "Plane-wave PAW DFT in our DFT code, at Γ, in fixed periodic cells with one added atom of the guest. Many starts were proposed by a learned potential, and r²SCAN found every structure here, with a cutoff of 330 eV, coarse grids and a held total spin. Energies are single points at those structures, with a free spin and the program's search for lower electronic states, in r²SCAN, r²SCAN+rVV10 and PBEsol at 570 eV, and in HSE06 and DD-PBE0 at 510 eV. (The cutoffs are smooth, and the program's warnings quote their upper ends, 10% higher.) Another method may prefer another site, spin or path than r²SCAN's. DD-PBE0 is PBE0 with 1/ε∞ of exact exchange, here 0.23. A full shell with a wide gap was tested for a magnetic state only in r²SCAN. There is no spin–orbit coupling, and no thermal or zero-point term. A cell's highest filled and lowest empty Kohn–Sham levels are given where they lie at the guest, shifted for its images, which can put them outside the gap.", "cells": "The film is modelled by 6 periodic cells, with no surface, which were chosen from 10 for a low energy and a wide gap. First a learned NEP potential quenched them from the melt at a median rate of about 0.5 K/ps under 0.3 GPa, and the learned PET-MAD-S 1.6 annealed those. r²SCAN, in an earlier build of our DFT code, then aged each by keeping whichever of over 100 local disturbances lowered it, and r²SCAN+rVV10 relaxed it to zero stress. This record uses 2 of them. ", "check_against_measurements": "We found no measured energy of solution or charge level to check these against. In As₂Se₃, cells with Cu, Ag or Au are stablest at −1 at mid-gap, while tracers of all three drift as about +1 in the real glass. In HSE06, +1 lies under 0.1 eV higher (4% of the gap or less). The guest's Bader charge is nearly the same at both, so the glass holds the two further electrons. Ten ions' bonds in silica, two silicate glasses and As₂Se₃ were a mean of 3.7% from those in X-ray absorption, and mostly too long, which missed our mark of 3%. The measured ions have compensating charges nearby, which these lack, and six are in a glass of another composition.", "known_errors": "Cells scatter by a median 0.14 eV, and in 10 trials another seed's first search moved the stablest energy by a mean of 0.15 eV (each about 6% of a typical one), and at worst by 0.65 eV. In cells four times as large, 9 energies at charge +1 moved by a mean of 0.02 eV (about 1%), 16 at +2 by 0.10 eV (2%), and 10 at higher charges by 0.25 eV (5%), and at worst by 0.53 eV. About a tenth of charged sites have a potential that is centred away from the guest, and can be further off. VASP's r²SCAN, at the same structures, differed from 21 energies of solution by a mean of 0.04 eV (1.5%). A search twice as hard found a site over 0.1 eV lower for 16 of 81 charges, and ended that much higher for 3. Real films have rarer and deeper sites, and other defects, than a few small cells do, and their density may differ.", "film_alone": {"atoms_in_a_cell": {"Ge": 34, "S": 68}, "density_g_per_cm3": 2.77, "r²SCAN_permittivity_at_Γ_as_a_median_of_three_cells": {"static": 6.29, "optical": 4.33}, "flaws_summed_over_these_cells": {"Ge with 2 bonds": 3, "Ge with 3 bonds": 2}}, "definitions": "An energy of solution is that of moving one atom from its own crystal (ferromagnetic hcp Co, relaxed in each semilocal method on a dense mesh), or from the vacuum, to the lowest site found in a cell. Any electrons go to or from the middle of that method's gap. A real contact sets another Fermi level, and each eV higher adds the charge × 1 eV, so a negative energy needn't mean that the metal dissolves. A charge is the whole cell's, and needn't be the guest's oxidation state. Its images are corrected by Kumagai and Oba's scheme. Charges from −1 to +3 were tried. A learned potential relaxed over 100 starts in a cell, in its voids and its bonds, and at each charge r²SCAN relaxed the lowest few and some others. The guest replaces no atom, so a slow reaction with the film could end lower. A charge has values only if r²SCAN leaves no loose electron, hole or spin in the film in at least half of the cells, though the film's own bonds may take up or give a pair of electrons. A level under 0 or over the gap lies in a band. Two of the film's atoms count as bonded up to 0.33 Å over their covalent radii's sum, unless both are Si, Ge, B or P and they share two or more N, O or C neighbours. A bond is listed as broken or made only if their distance also changes by over 0.5 Å, and a metal's contacts with metals, Si or Ge aren't listed.", "stablest_charge_at_mid-gap": {"r²SCAN": "0", "r²SCAN+rVV10": "0", "PBEsol": "0", "HSE06": "0", "DD-PBE0": "0"}, "its_mean_energy_of_solution_eV": {"from_its_crystal": {"r²SCAN": -0.51, "r²SCAN+rVV10": -0.5, "PBEsol": -0.03}, "from_the_free_atom": {"r²SCAN": -5.14, "r²SCAN+rVV10": -5.4, "PBEsol": -5.85, "HSE06": -4.26, "DD-PBE0": -4.33}}, "references'_moments_μB": {"the_free_atom": 3.0, "an_atom_of_its_crystal": {"r²SCAN": 1.8, "r²SCAN+rVV10": 1.7, "PBEsol": 1.6}}, "methods_agree_on": {"the_stablest_charge": true, "the_sign_from_its_crystal": true, "the_sign_from_the_free_atom": true}, "by_charge": {"−1": {"mean_from_its_crystal_eV": {"r²SCAN": -0.16, "r²SCAN+rVV10": -0.15, "PBEsol": 0.35}, "mean_from_the_free_atom_eV": {"r²SCAN": -4.78, "r²SCAN+rVV10": -5.05, "PBEsol": -5.47, "HSE06": -3.77, "DD-PBE0": -3.85}, "r²SCAN_lowest_sites": {"cell 1": {"from_its_crystal_eV": 0.27, "the_same_in_VASP_6.6.1_eV": 0.28, "charge_correction_in_that_eV": 0.2, "film's_bonds_changed": {"broken": {"Ge–S": 1}}, "neighbours_Å": "S 2.29, S 2.30, S 2.36, S 2.40, Ge 2.44", "guest's_Bader_charge_e": 0.68, "cell's_moment_μB": 2.0, "guest's_Hirshfeld_moment_μB": 1.86, "highest_filled_level": {"share_on_the_guest": 0.52}, "atoms_within_3.6_Å_of_the_guest_xyz": "S 0.94 1.70 -1.20; S 0.32 -2.23 -0.44; S 0.77 0.21 2.22; S -2.37 0.28 -0.25; Ge -1.49 0.40 1.89; Ge -1.38 -2.14 -2.13"}, "cell 2": {"from_its_crystal_eV": -0.58, "charge_correction_in_that_eV": 0.13, "film's_bonds_changed": {"broken": {"S–S": 1}, "made": {"Ge–S": 1}}, "neighbours_Å": "S 2.24, S 2.28, S 2.35, S 2.44", "guest's_Bader_charge_e": 0.74, "cell's_moment_μB": 2.0, "guest's_Hirshfeld_moment_μB": 1.91, "highest_filled_level": {"share_on_the_guest": 0.63}, "atoms_within_3.6_Å_of_the_guest_xyz": "S -1.16 -1.28 1.42; S 1.05 1.54 1.31; S -1.01 0.23 -2.11; S 2.09 -1.20 -0.36; Ge 2.81 0.92 0.22; Ge -3.20 -0.30 1.51"}}}, "0": {"mean_from_its_crystal_eV": {"r²SCAN": -0.51, "r²SCAN+rVV10": -0.5, "PBEsol": -0.03}, "mean_from_the_free_atom_eV": {"r²SCAN": -5.14, "r²SCAN+rVV10": -5.4, "PBEsol": -5.85, "HSE06": -4.26, "DD-PBE0": -4.33}, "r²SCAN_lowest_sites": {"cell 1": {"from_its_crystal_eV": -0.09, "the_same_in_VASP_6.6.1_eV": -0.08, "film's_bonds_changed": {"broken": {"Ge–S": 1}}, "neighbours_Å": "S 2.22, Ge 2.29, S 2.30, S 2.34, S 2.76", "guest's_Bader_charge_e": 0.62, "cell's_moment_μB": 1.0, "guest's_Hirshfeld_moment_μB": 1.21, "highest_filled_level": {"share_on_the_guest": 0.68}, "lowest_empty_level": {"share_on_the_guest": 0.28}, "atoms_within_3.6_Å_of_the_guest_xyz": "S -1.71 0.56 1.30; Ge -0.72 -2.17 -0.16; S 1.42 -0.54 -1.72; S 1.31 1.91 0.37; S 0.99 -2.23 1.30; Ge 2.54 -2.37 -0.43"}, "cell 2": {"from_its_crystal_eV": -0.94, "film's_bonds_changed": {"broken": {"S–S": 1}, "made": {"Ge–S": 1}}, "neighbours_Å": "S 2.26, S 2.29, S 2.31, S 2.42", "guest's_Bader_charge_e": 0.94, "cell's_moment_μB": 3.0, "guest's_Hirshfeld_moment_μB": 2.4, "lowest_empty_level": {"share_on_the_guest": 0.67}, "atoms_within_3.6_Å_of_the_guest_xyz": "S 1.00 1.61 1.24; S -1.01 0.37 -2.03; S -1.21 -1.12 1.61; S 2.12 -1.12 -0.35; Ge 2.82 1.03 0.19"}}}, "+1": {"mean_from_its_crystal_eV": {"r²SCAN": 0.29, "r²SCAN+rVV10": 0.3, "PBEsol": 0.75}, "mean_from_the_free_atom_eV": {"r²SCAN": -4.33, "r²SCAN+rVV10": -4.59, "PBEsol": -5.07, "HSE06": -3.54, "DD-PBE0": -3.58}, "r²SCAN_lowest_sites": {"cell 1": {"from_its_crystal_eV": 0.55, "the_same_in_VASP_6.6.1_eV": 0.57, "charge_correction_in_that_eV": 0.23, "film's_bonds_changed": {"broken": {"Ge–S": 1}}, "neighbours_Å": "S 2.33, S 2.35, S 2.40, S 2.40, Ge 2.40", "guest's_Bader_charge_e": 0.79, "cell's_moment_μB": 2.0, "guest's_Hirshfeld_moment_μB": 1.99, "lowest_empty_level": {"share_on_the_guest": 0.17}, "atoms_within_3.6_Å_of_the_guest_xyz": "S -1.96 0.71 1.02; S 1.13 -0.39 -2.02; S 1.13 2.11 0.12; S 0.77 -2.01 1.06; Ge -0.91 -2.19 -0.37; Ge 2.37 -2.16 -0.75"}, "cell 2": {"from_its_crystal_eV": 0.03, "charge_correction_in_that_eV": 0.24, "film's_bonds_changed": {"broken": {"S–S": 1}, "made": {"Ge–S": 1}}, "neighbours_Å": "S 2.24, S 2.30, S 2.32, S 2.40", "guest's_Bader_charge_e": 0.94, "cell's_moment_μB": 2.0, "guest's_Hirshfeld_moment_μB": 2.36, "atoms_within_3.6_Å_of_the_guest_xyz": "S 0.96 1.64 1.19; S -1.24 -1.09 1.61; S -0.99 0.43 -2.05; S 2.10 -1.12 -0.32; Ge 2.81 1.05 0.19"}}}, "+2": {"mean_from_its_crystal_eV": {"r²SCAN": 1.44, "r²SCAN+rVV10": 1.44, "PBEsol": 1.89}, "mean_from_the_free_atom_eV": {"r²SCAN": -3.19, "r²SCAN+rVV10": -3.45, "PBEsol": -3.93, "HSE06": -2.53, "DD-PBE0": -2.58}, "r²SCAN_lowest_sites": {"cell 1": {"from_its_crystal_eV": 1.72, "the_same_in_VASP_6.6.1_eV": 1.77, "charge_correction_in_that_eV": 0.84, "film's_bonds_changed": "none", "neighbours_Å": "S 2.23, S 2.32, S 2.35, S 2.39", "guest's_Bader_charge_e": 0.96, "cell's_moment_μB": 3.0, "guest's_Hirshfeld_moment_μB": 2.43, "lowest_empty_level": {"share_on_the_guest": 0.68}, "atoms_within_3.6_Å_of_the_guest_xyz": "S -0.93 1.59 -1.26; S 1.35 -1.37 -1.30; S 0.77 1.14 1.90; S -0.79 -1.91 1.20; Ge 0.11 -0.79 2.97; Ge 0.81 -3.12 0.05; Ge -2.96 1.91 -0.37"}, "cell 2": {"from_its_crystal_eV": 1.15, "charge_correction_in_that_eV": 0.78, "film's_bonds_changed": {"broken": {"Ge–S": 1}}, "neighbours_Å": "S 2.21, S 2.26, S 2.31, S 2.36", "guest's_Bader_charge_e": 0.92, "cell's_moment_μB": 3.0, "guest's_Hirshfeld_moment_μB": 2.35, "lowest_empty_level": {"share_on_the_guest": 0.59}, "atoms_within_3.6_Å_of_the_guest_xyz": "S -0.44 1.41 -1.65; S 1.11 -1.68 -1.03; S -2.20 -0.24 0.68; S 1.44 0.63 1.76; Ge -0.85 0.04 -3.31; Ge 0.95 -3.25 0.60; Ge -2.32 1.60 2.05"}}}, "+3": {"mean_from_its_crystal_eV": {"r²SCAN": 3.15, "r²SCAN+rVV10": 3.12, "PBEsol": 3.45}, "mean_from_the_free_atom_eV": {"r²SCAN": -1.48, "r²SCAN+rVV10": -1.77, "PBEsol": -2.37, "HSE06": -0.72, "DD-PBE0": -0.76}, "r²SCAN_lowest_sites": {"cell 1": {"from_its_crystal_eV": 3.27, "the_same_in_VASP_6.6.1_eV": 3.34, "charge_correction_in_that_eV": 1.64, "film's_bonds_changed": {"made": {"Ge–S": 1}}, "neighbours_Å": "S 2.33, S 2.36, S 2.36, S 2.36, S 2.84", "guest's_Bader_charge_e": 0.75, "cell's_moment_μB": 2.0, "guest's_Hirshfeld_moment_μB": 1.86, "highest_filled_level": {"share_on_the_guest": 0.77}, "atoms_within_3.6_Å_of_the_guest_xyz": "S 1.42 -1.84 -0.08; S -0.70 0.13 -2.25; S -1.77 -0.52 1.46; S 1.80 1.38 -0.66; S -1.17 2.58 0.19; Ge -1.37 2.29 -2.07; Ge 0.99 3.22 0.32; S 1.45 -0.22 3.23"}, "cell 2": {"from_its_crystal_eV": 3.02, "charge_correction_in_that_eV": 1.76, "film's_bonds_changed": "none", "neighbours_Å": "S 2.31, S 2.36, S 2.38, S 2.40", "guest's_Bader_charge_e": 0.99, "cell's_moment_μB": 4.0, "guest's_Hirshfeld_moment_μB": 2.45, "lowest_empty_level": {"share_on_the_guest": 0.69}, "atoms_within_3.6_Å_of_the_guest_xyz": "S 1.52 -0.75 -1.56; S -1.14 1.65 -1.26; S -0.88 -2.13 0.59; S 1.17 0.49 2.03; Ge -3.03 -1.40 0.78; S -2.71 0.36 2.09; S 0.44 -0.97 3.37"}}}}, "doubts": ["Some of these results are doubtful; see the notes after them."], "notes_on_the_results": {"doubts": ["At charge −1 in cell 1, the guest binds to or undoes a flaw of the cell's own (Ge with 2 bonds), which may hold some of the charge, and may be rarer in a real film.", "At charge −1 in cell 2, the guest binds to or undoes a flaw of the cell's own (Ge with 3 bonds), which may hold some of the charge, and may be rarer in a real film.", "At charge 0 in cell 1, the guest binds to or undoes a flaw of the cell's own (Ge with 2 bonds), which may hold some of the charge, and may be rarer in a real film.", "At charge 0 in cell 2, the guest binds to or undoes a flaw of the cell's own (Ge with 3 bonds), which may hold some of the charge, and may be rarer in a real film.", "At charge 0, the cells' sites rank quite differently in PBEsol than in r²SCAN, so the mean there is probably too high, and its levels unsure.", "At charge +1 in cell 1, the guest binds to or undoes a flaw of the cell's own (Ge with 2 bonds), which may hold some of the charge, and may be rarer in a real film.", "At charge +1 in cell 2, in r²SCAN, r²SCAN+rVV10, PBEsol and HSE06, a hole lies in the film, or in a new bond between its anions.", "At charge +1 in cell 2, the guest binds to or undoes a flaw of the cell's own (Ge with 3 bonds), which may hold some of the charge, and may be rarer in a real film.", "At charge +2 in cell 1, the guest binds to or undoes a flaw of the cell's own (Ge with 2 bonds), which may hold some of the charge, and may be rarer in a real film.", "At charge +3 in cell 1, the guest binds to or undoes a flaw of the cell's own (Ge with 2 bonds), which may hold some of the charge, and may be rarer in a real film.", "At charge +3 in cell 2, in r²SCAN, r²SCAN+rVV10 and PBEsol, a hole lies in the film, or in a new bond between its anions.", "At charge +3 in cell 2, in HSE06 and DD-PBE0, much of the spin lies in the film, away from the guest.", "At charge +3 in cell 2, the state in PBEsol, HSE06 and DD-PBE0 has a moment of about 2 μB, but the structure was found with 4.", "At charge +3, the cells' sites rank quite differently in PBEsol than in r²SCAN, so the mean there is probably too high, and its levels unsure."]}, "run_times": ["relaxations with a learned potential, and not DFT, 20 runs (103 atoms): 4 to 22 s each on one shared H100.", "relaxations at each charge, in r²SCAN at the searches' cutoff, in our DFT code, 2 runs (103 atoms): 5,409 to 9,589 s each on 16 vCPUs (AMD EPYC, Intel Xeon 6975P-C).", "single points in r²SCAN, then r²SCAN+rVV10, then PBEsol, with the search for lower states, in our DFT code, 12 runs (102 to 103 atoms): 80 to 2,307 s each on 8 vCPUs (AMD EPYC, Intel Xeon).", "single points in HSE06, then DD-PBE0, with the search for lower states, in our DFT code, 2 runs (102 atoms): 15 to 22 s each on one H200.", "single points in HSE06, then DD-PBE0, with the search for lower states, in our DFT code, 4 runs (103 atoms): 1,492 to 2,696 s each on 16 vCPUs (AMD EPYC, Intel Xeon).", "single points in HSE06, then DD-PBE0, with the search for lower states, in our DFT code, 6 runs (103 atoms): 43 to 78 s each on one H100.", "relaxations of the film with the guest taken out, in r²SCAN at the searches' cutoff, in our DFT code, 2 runs (102 atoms): 987 to 1,780 s each on 4 vCPUs (Intel Xeon).", "single points in r²SCAN, with the search for lower states, in our DFT code (102 atoms): 363 s on 8 vCPUs (AMD EPYC).", "the free atom in r²SCAN, in our DFT code (1 atoms): 367 s on 8 vCPUs (AMD EPYC).", "the free atom in r²SCAN+rVV10, in our DFT code (1 atoms): 169 s on 8 vCPUs (AMD EPYC).", "the free atom in PBEsol, in our DFT code (1 atoms): 37 s on 8 vCPUs (AMD EPYC).", "the free atom in HSE06, in our DFT code (1 atoms): 197 s on 8 vCPUs (AMD EPYC).", "the free atom in DD-PBE0, in our DFT code (1 atoms): 124 s on 8 vCPUs (AMD EPYC).", "the guest's own crystal, relaxed in r²SCAN, in our DFT code (2 atoms): 24 s on 8 vCPUs (AMD EPYC).", "the guest's own crystal, relaxed in r²SCAN+rVV10, in our DFT code (2 atoms): 17 s on 8 vCPUs (AMD EPYC).", "the guest's own crystal, relaxed in PBEsol, in our DFT code (2 atoms): 10 s on 8 vCPUs (AMD EPYC)."]}